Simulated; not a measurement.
{"formula": "Li2ZnSi", "space_group": "P6_3/mmc", "property": "Bader charges", "method": {"name": "r²SCAN, with Bader's analysis of the density", "program": "our DFT code", "known_error": "In our tests on over 100 crystals, our DFT code's and VASP's mean charges of an element differed by 0.01 e in the median, and by about 0.3 e at most, in perchlorates, where our DFT code's match a calculation with all the electrons."}, "notes": ["A Bader charge is not an oxidation state: in a salt it's usually smaller, and in an alloy it also counts how the atoms share the space.", "Our own script averages the atoms' charges, and gives any maximum of the density on a bond between two like atoms of a non-metal or metalloid to those atoms.", "Electrons between the atoms, as in an electride, count as an atom's unless the density has a maximum there.", "The remaining notes are on the crystal's structure and ground state.", "A measured crystal that otherwise matches it is reported with a distortion to a lower symmetry, which the calculated one lacks."], "caution": "The crystal's structure or ground state is in some doubt; see the notes after the results.", "structure": {"cell": {"a": 4.186, "c": 8.23}, "sites": [["Li", "4f", "1/3", "2/3", 0.5841], ["Zn", "2b", 0, 0, 0.25], ["Si", "2c", "1/3", "2/3", 0.25]], "relaxed_in": "r²SCAN", "starting_structure": "a measured one from the Crystallography Open Database"}, "values": {"mean_charges_e": {"Li": 0.86, "Zn": -0.24, "Si": -1.48}, "mean_basin_volumes_Å3": {"Li": 3.8, "Zn": 21.4, "Si": 33.6}}, "ground_state": {"method": "r²SCAN", "program": "our DFT code", "energy_above_hull_meV_per_atom": 0, "magnetic_order": "none"}, "notes_on_the_results": {"notes": ["The remaining notes are on the crystal's structure and ground state.", "The crystal's relaxation began in space group P-3m1 with 16 atoms in the primitive cell, and ended within 0.03 Å of the higher symmetry of space group P6_3/mmc.", "Learned potentials relaxed some other structures of this formula and put them higher, and DFT didn't calculate them, so one may still be lower."]}, "run_times": {"this_property": ["Our DFT code, r²SCAN single point with Bader charges (8 atoms, 864 k-points): 9 s on 4 vCPUs (AMD EPYC)."]}}